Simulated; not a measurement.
{"formula": "Ba2VO(PO4)2", "space_group": "C2/c", "property": "Bader charges", "method": {"name": "r²SCAN+U (U = 1 eV on V), with Bader's analysis of the density", "program": "our DFT code", "known_error": "In our tests on over 100 crystals, our DFT code's and VASP's mean charges of an element differed by 0.01 e in the median, and by about 0.3 e at most, in perchlorates, where our DFT code's match a calculation with all the electrons."}, "notes": ["Sites are numbered by element in the order of the structure's list, and are given only where an element's atoms differ by 0.05 e or more.", "A Bader charge is not an oxidation state: in a salt it's usually smaller, and in an alloy it also counts how the atoms share the space.", "Our own script averages the atoms' charges, and gives any maximum of the density on a bond between two like atoms of a non-metal or metalloid to those atoms.", "The remaining notes are on the crystal's structure and ground state.", "A measured crystal that otherwise matches it is reported with a distortion to a lower symmetry, which the calculated one lacks.", "r²SCAN+U can choose the wrong magnetic order, or give one to a crystal that really has none.", "A U can give moments to a compound with one d electron that really has none, as it does the metal SrVO₃, and VO₂, whose ions really pair."], "caution": "The crystal's structure or ground state is in some doubt; see the notes after the results.", "structure": {"cell": {"a": 17.633, "b": 5.482, "c": 9.453, "beta": 110.28}, "sites": [["Ba", "8f", 0.1628, 0.0183, 0.3271], ["V", "4e", 0, 0.5654, 0.25], ["P", "8f", 0.1306, 0.4687, 0.5743], ["O", "4e", 0, 0.8626, 0.25], ["O", "8f", 0.0557, 0.4008, 0.4351], ["O", "8f", 0.1037, 0.4867, 0.7149], ["O", "8f", 0.1693, 0.2901, 0.0581], ["O", "8f", 0.1909, 0.2571, 0.6016]], "relaxed_in": "r²SCAN+U (U = 1 eV on V)", "starting_structure": "a measured one from the Crystallography Open Database"}, "values": {"mean_charges_e": {"Ba": 1.7, "V": 2.17, "P": 3.86, "O": -1.48}, "charges_of_unlike_sites_e": {"O1": -0.99, "O2": -1.48, "O3": -1.52, "O4": -1.58, "O5": -1.58}, "mean_basin_volumes_Å3": {"Ba": 24.7, "V": 7.8, "P": 2.8, "O": 16.4}}, "ground_state": {"method": "r²SCAN+U", "program": "our DFT code", "energy_above_hull_meV_per_atom": 0, "magnetic_order": "ferromagnetic", "kind_of_order_is_decided_in_this_method": false}, "notes_on_the_results": {"notes": ["The basins leave out 2% of the cell, where the density is under 0.001 electrons per bohr³.", "The remaining notes are on the crystal's structure and ground state.", "The crystal's relaxation began in space group C2 with 28 atoms in the primitive cell, and ended within 0.03 Å of the higher symmetry of space group C2/c.", "The magnetic order is undecided, since the lowest states are too close to rank with confidence."]}, "run_times": {"this_property": ["Our DFT code, r²SCAN+U single point with Bader charges (28 atoms, 120 k-points, spin-polarised): 1.8 min on 16 vCPUs (AMD EPYC)."]}}